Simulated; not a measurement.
{"formula": "SrZrSiO5", "space_group": "C2/c", "property": "large polarons", "method": {"name": "r²SCAN, by Fröhlich's model and Feynman's solution of it, from the band masses, the Born charges and the vibrations at Γ", "program": "dft", "known_error": "In our tests on six simple semiconductors and halides, the electrons' coupling lay within 20% of the value that follows from measurements in five (listed by Devreese, arXiv:cond-mat/0004497) and was half of it in CuCl (whose measured phonon we took from memory), and holes, edges of d or f bands and compounds of Pb, Bi or Po weren't tested."}, "notes": ["Masses are in electron masses, at the polar phonons' energy from each band edge, and α is the Fröhlich coupling. The model leaves out short-range forces, which can trap a carrier whatever its α.", "Here k is in the reciprocal vectors of the cell that is given.", "The remaining notes are on the crystal's structure and ground state.", "The gap in r²SCAN is typically 20 to 30% too narrow, by our tests."], "caution": "Some of these results are doubtful; see the notes after them.", "structure": {"cell": {"a": 6.883, "b": 9.187, "c": 7.451, "beta": 113.41}, "sites": [["Sr", "4e", 0, 0.3348, 0.25], ["Zr", "4a", 0, 0, 0], ["Si", "4e", 0, 0.683, 0.25], ["O", "4e", 0, 0.078, 0.25], ["O", "8f", 0.0968, 0.2138, 0.6245], ["O", "8f", 0.1792, 0.4264, 0.9017]], "relaxed_in": "r²SCAN", "starting_structure": "a calculated one from the Alexandria database"}, "values": {"electron_frohlich_coupling": null, "electron_polaron_binding_meV": null, "electron_polaron_mass_m_e": null, "hole_frohlich_coupling": null, "hole_polaron_binding_meV": null, "hole_polaron_mass_m_e": null, "mean_longitudinal_polar_phonon_meV": null}, "ground_state": {"method": "r²SCAN", "program": "dft", "energy_above_hull_meV_per_atom": 18, "magnetic_order": "none"}, "notes_on_the_results": {"notes": ["A polar vibration is so soft that the coupling depends on small errors in the forces. The lowest polar one lies at 24 cm⁻¹, and its kinetic energy is 63% Sr, 20% Zr and 14% O. Adding (2.5 meV)² to the square of each vibration's energy changes the coupling by more than our limit of 8%.", "ε∞ is 3.43 and ε₀ is too large to be sure of, and 1/ε∞ − 1/ε₀, as a mean over directions, is 0.252. The longitudinal polar modes that screen most lie between 6 and 120 meV. One mean stands for them only roughly. Of all this, only ε∞ counts as a value.", "Electrons, at Γ: the conductivity mass is 1.2, and α uses ⟨√m⟩² = 1.3. Summed over the polar modes, α is 5.49, and with a mean phonon of 48 meV the length √(ħ/2mω) is 7.7 Å. The polaron is bound by 289 meV, and its mass is 8.8. With the band's anisotropy, the coupling is taken to add to the polaron's mass as α = 6.05 would in a round band. The polaron's mass is unsure, since at so strong a coupling it rises steeply with any error in α, and the carrier may trap itself. None of these numbers for the electrons counts as a value, since they rest on that soft vibration.", "Holes, at a point near k = (0.48, 0.04, −0.02): the conductivity mass is 1.4, and α uses ⟨√m⟩² = 2.8. Summed over the polar modes, α is 7.66, and with a mean phonon of 50 meV the length √(ħ/2mω) is 5.2 Å. The polaron is bound by 458 meV, and its mass is 1300. With the band's anisotropy, the coupling is taken to add to the polaron's mass as α = 15.54 would in a round band. By direction and band, the masses run from about 0.44 to 21 or more, so one mass stands for them only roughly. The polaron's binding and mass are unsure, since so strongly coupled a carrier may well trap itself and hop, which a large polaron's model doesn't describe. None of these numbers for the holes counts as a value, since they rest on that soft vibration, and since in r²SCAN another valley at the zone-boundary point k = (0, 1, 0), or a flat stretch of the band, lies within 0.05 eV of their edge, and the model leaves that out."]}, "run_times": {"this_property": ["r²SCAN DFPT Γ-point phonons, permittivity and Born charges with their ground state (16 atoms, 45 k-points, further k-points of its own for the field's response): 33 s on 16 vCPUs (AMD EPYC).", "r²SCAN single point with band energies, 2 runs (16 atoms, 45 k-points): 10 s (bands at 105 k-points) and 15 s (bands at 393 k-points) on 16 vCPUs (AMD EPYC).", "r²SCAN single point with band energies, 3 runs (16 atoms, 45 k-points): from 8 s to 10 s (both of those: bands at 5 k-points) on 4 vCPUs (AMD EPYC), summing to 28 s.", "Together these used 17 vCPU-minutes."]}}